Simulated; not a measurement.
{"formula": "AgNi3O2F6", "space_group": "P-3m1", "property": "optical response and colour of a metal", "method": {"name": "r²SCAN+U (U = 2.4 eV on Ni)", "program": "dft", "known_error": "In our tests on 21 metals, its reflectance near 633 nm missed the measured one by 4 percentage points in the median, but by 19 to 28 in copper, TiN and AuAl₂, and in an earlier test by 38 in VN."}, "notes": ["The spectrum is that of independent particles, without local fields or spin–orbit coupling. The free electrons' damping isn't calculated, but taken as 0.1 eV. The transitions between bands are smeared by 0.1 eV, and their lifetimes, which would smooth peaks and dips, are left out.", "A reflectance is a flat surface's at normal incidence, and the colour is that of its mirror reflection in daylight. They and ε are means over polarisations. The film is free-standing and has that mean ε, and the sunlight is AM1.5G. The sphere is far smaller than the wavelength, and a value for a range is a mean over photon energy. The dip is the lowest clear local minimum from 390 to 750 nm, and its place is only rough.", "These are the figures of the magnetic order that is given, and can change much with that order. The plasma energy and colour can be far off if the moments are false.", "The remaining notes are on the crystal's structure and ground state.", "r²SCAN+U can choose the wrong magnetic order, or give one to a crystal that really has none."], "caution": "Some of these results are doubtful; see the notes after them.", "structure": {"cell": {"a": 5.772, "c": 5.188}, "sites": [["Ag", "1a", 0, 0, 0], ["Ni", "3f", 0.5, 0, 0.5], ["O", "2d", "1/3", "2/3", 0.3349], ["F", "6i", 0.1727, 0.8273, 0.7122]], "relaxed_in": "r²SCAN+U (U = 2.4 eV on Ni)", "starting_structure": "a calculated one, made by putting other elements into a structure from the Materials Project or the Crystallography Open Database and relaxing it with the learned potential PET-OMat"}, "values": {"unscreened_plasma_energy_of_free_electrons_eV": null, "polarisation_of_plasmon_and_onset": "none, as they are those of the mean ε", "lowest_plasmon_eV": null, "interband_onset_eV": null, "reflectance_percent": {"450 nm": 10, "550 nm": 27, "633 nm": 30, "650 nm": 31}, "permittivity_at_633_nm": {"ε1": -0.09, "ε2": 4.5}, "dip_in_reflectance": {"wavelength_nm": 420, "reflectance_percent": 2}, "interband_ε2": {"0.5 eV": 16, "0.75 eV": 11, "1 eV": 2.9, "1.25 eV": 3.9, "1.5 eV": 5.8, "2 eV": 4.2, "3 eV": 0.52, "5 eV": 1.4}, "plasmonic_quality_−ε1/ε2_at_633_nm": 0.02, "colour_CIELAB": {"L*": 58, "a*": -5, "b*": 33, "C*": 34}, "sunlight_absorbed_by_an_opaque_piece_percent": 73, "daylight_through_a_10_nm_film_percent": 72, "width_of_hyperbolic_range_eV": 0.09, "absorption_of_a_small_sphere_in_water_um2_per_um3": {"400 to 700 nm": 24, "700 to 1350 nm": 11}, "mean_interband_ε2_from_800_to_2500_nm": 7.5}, "ground_state": {"method": "r²SCAN+U", "program": "dft", "energy_above_hull_meV_per_atom": 218, "magnetic_order": "ferrimagnetic"}, "notes_on_the_results": {"notes": ["In this method it is a semimetal, whose few free carriers depend on how the Fermi level is smeared. Their plasma energy comes out about 0.9 eV (1.1 across c and 0.6 along c), which is too rough to count as a value, and the plasmon gets none either.", "Up to 8 eV, the mean ε₂ of the transitions between bands has local peaks of 17 at 0.6 eV, 6.5 at 1.7 eV, 2.8 at 3.9 eV and 1.8 at 6.4 eV. It is already over 1 at 0.3 eV, the lowest energy that is looked at, so no onset is given. But it falls under 1 higher up. Counting only energies below 5 eV, it stays there longest from 2.78 eV, and that stretch ends at 3.38 eV.", "At 633 nm, by axis, ε is −1.1 + 5.3i across c and 2.0 + 3.0i along c. Depending on the polarisation, it reflects 37% across c and 16% along c, a contrast of 21 points.", "Between 0.5 and 5 eV, a small sphere of it in water absorbs with its most prominent peak at 2.32 eV, where its cross-section for each volume is 37 μm² per μm³ and ε is −0.67 + 2.6i for the polarisation that absorbs most. The sphere's plasmon needs ε₁ near −3.5 and a small ε₂.", "From 1.05 eV to 1.14 eV the crystal is hyperbolic: ε₁ is negative for one polarisation and positive for another, and in both larger in size than ε₂. The loss matters least at 1.12 eV, where ε is 4.9 + 2.3i across c and −1.1 + 0.52i along c. Its lower end is set by the positive ε₁, and just beyond it ε is 2.5 + 2.6i across c. Its upper end is set by the negative ε₁, and just beyond it ε is −0.38 + 0.42i along c.", "The remaining notes are on the crystal's structure and ground state.", "The crystal comes out as a metal with its U, which suits insulators: a U favours moments, and an order of charges or orbitals that would open a gap can be missed."]}, "run_times": {"this_property": ["r²SCAN+U single point with independent-particle optics (12 atoms, 750 k-points, 63 empty bands, spin-polarised): 20 min on 16 vCPUs (AMD EPYC)."]}}